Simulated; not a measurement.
{"formula": "CmIr2", "space_group": "Fd-3m", "property": "plasma frequency and Fermi velocity", "method": {"name": "r²SCAN", "program": "The DFT code and BoltzTraP2 26.3.1", "known_error": "In our tests on 28 metals, its plasma frequencies missed the measured ones by 13% in the median and were mostly too high, most of all in the magnets Fe and FeSn, at 1.7 and 2.6 times the measured."}, "notes": ["BoltzTraP2 interpolated the bands from 165 irreducible k-points. The sums over the Fermi surface are at 300 K, without spin–orbit coupling. The plasma frequency is Drude's, unscreened. All electrons are taken to have one mean free path λ, which isn't calculated. Correlations that make electrons heavier are left out.", "In reality an actinide's 5f bands are much changed by spin–orbit coupling and by correlation, which are left out, so these figures are only a rough guide wherever those bands reach the Fermi level.", "These are the figures of the magnetic order that is given, and can change much with that order.", "The remaining notes are on the crystal's structure and ground state.", "Nearly all the compounds of Cm from which the hull is built are copies of like elements' compounds, so a missing competing phase is likelier than usual.", "r²SCAN can choose the wrong magnetic order in a metal."], "caution": "The crystal's structure or ground state is in some doubt; see the notes after the results.", "structure": {"origin_choice": 2, "cell": {"a": 7.591}, "sites": [["Cm", "8a", 0.125, 0.125, 0.125], ["Ir", "16d", 0.5, 0.5, 0.5]], "relaxed_in": "r²SCAN", "starting_structure": "a measured one from the Crystallography Open Database"}, "values": {"plasma_frequency_eV": 2.76, "rms_fermi_velocity_1e5_m_per_s": 3.5, "resistivity_times_mean_free_path_1e-16_ohm_m2": 24.4, "spin_polarisation_of_current_percent": -22}, "ground_state": {"method": "r²SCAN", "program": "dft", "energy_above_hull_meV_per_atom": 0, "magnetic_order": "ferromagnetic"}, "notes_on_the_results": {"notes": ["The mean plasma frequency is 1.72 eV for the majority spin and 2.15 eV for the minority spin, which add in squares. In these sums the two spins have 0.24 and 0.19 states per eV and atom, with root-mean-square velocities of 2.94 and 4.08 × 10⁵ m/s. With one relaxation time, the current's spin polarisation is 22%, in favour of the minority spin.", "The remaining notes are on the crystal's structure and ground state.", "Spin–orbit coupling takes the ground state's density of states at the Fermi level from 0.45 to 0.65 per eV per atom. So large a change may come from a sharp peak, and is then unreliable."]}, "run_times": {"this_property": ["r²SCAN single point with band energies, 2 runs (6 atoms, 1,024 k-points, spin-polarised): 29 s (bands at 35 k-points) and 38 s (bands at 72 k-points) on 4 vCPUs (AMD EPYC).", "r²SCAN single point with band energies, 3 runs (6 atoms, 1,024 k-points, spin-polarised): from 15 s (bands at 165 k-points) to 23 s (bands at 320 k-points) on 16 vCPUs (AMD EPYC), summing to 59 s.", "BoltzTraP2, band interpolation and Boltzmann transport, 3 runs (6 atoms, 11 bands): from 6 s (35 irreducible k-points) to 7 s (165 irreducible k-points) on 4 vCPUs (AMD EPYC), summing to 19 s.", "Together these used 21 vCPU-minutes."]}}